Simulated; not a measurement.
{"formula": "Sc2FeGe2", "space_group": "C2/m", "property": "altermagnetism and spin splitting", "method": {"name": "r²SCAN", "program": "dft", "known_error": "Its classing of a given order agreed with a second analysis for all 137 antiferromagnets in our tests, so it is as sure as the calculated order and structure."}, "notes": ["In the calculated order, spins are opposed in half of the Fe–Fe pairs at 3.16 Å and in all at 4.05 Å. The real crystal's pattern can be another.", "The remaining notes are on the crystal's structure and ground state.", "r²SCAN puts the magnetic metals Cr, Fe and Co too low in energy beside many of their compounds, so one that has been made can seem unstable, most of all where that element is among its competing phases.", "r²SCAN can give a metal moments that are too large, or that the real one lacks, and can choose the wrong order."], "caution": "The crystal's structure or ground state is in some doubt; see the notes after the results.", "structure": {"cell": {"a": 10.109, "b": 4.048, "c": 9.659, "beta": 117.89}, "sites": [["Sc", "4i", 0.0045, 0, 0.3296], ["Sc", "4i", 0.1838, 0, 0.1058], ["Fe", "4i", 0.2784, 0, 0.6371], ["Ge", "4i", 0.3538, 0, 0.4291], ["Ge", "4i", 0.4802, 0, 0.1217]], "relaxed_in": "r²SCAN", "starting_structure": "a calculated one, made by putting other elements into a structure from the Materials Project or the Crystallography Open Database and relaxing it with the learned potential PET-OMat"}, "values": {"is_altermagnet": false, "largest_spin_moment_within_a_sphere_μB": 2.29}, "ground_state": {"method": "r²SCAN", "program": "dft", "energy_above_hull_meV_per_atom": 38, "magnetic_order": "antiferromagnetic"}, "notes_on_the_results": {"notes": ["It isn't an altermagnet, since a translation takes one spin's atoms to the other's, which makes the two spins' bands the same at every k-point. None of the orders that were searched is one.", "The remaining notes are on the crystal's structure and ground state.", "In its magnetic order, a distortion strains the crystal by up to 0.2% and shifts atoms by up to 0.04 Å, which is averaged out in the structure that is given."]}}